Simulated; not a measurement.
{"film": "amorphous In–Ga–Zn oxide (In:Ga:Zn = 1:4:1)", "defect": "one added H", "method": "Plane-wave PAW DFT in VASP 6.6.1, with the potentials In_d, Ga_d_GW, Zn, O and H, at 450 eV, in a periodic amorphous cell of about 72 metal atoms, made self-consistent at the one k-point (¼, ¼, ¼). Each run begins with a rough one in PBEsol, which in a charged cell gives a BRMIX warning, as it starts from neutral atoms. Every run is a single point at a structure that r²SCAN relaxed in our DFT code, in a cell that a learned potential had quenched. A defect's structure is a minimum from a search about one site. It needn't be the lowest there, nor its charge the stable one. The cell has one defect for about 100 O, and a uniform background cancels any charge. Its O are matched to the perfect film's by the least movement, which also names any vacant site, and a distance from the defect is from the nearest of that site and its H. r²SCAN and LAK are meta-GGAs, and HSE06 is a screened hybrid. A quadrupole coupling, as NMR sees it, is C_Q = eQV_zz/h, where V_zz is the largest principal value in size of the electric field gradient at the nucleus, with the atoms at rest and no spin. η is that tensor's asymmetry, from 0 to 1, and near 1 the sign of C_Q means little. Q is 2.85783 for ²H, −25.58 for ¹⁷O, 772 for ¹¹⁵In, 107 for ⁷¹Ga and 122 for ⁶⁷Zn, in mb (Pyykkö, Mol. Phys. 116, 1328, 2018), the last good to 8%. The cores are frozen, so their polarisation is left out. The atoms described are any H, any hydroxyl's O, the nearest metal to any H on metal and, where electrons are trapped, the nearby metal or pair of metals whose spheres gain most s electrons in r²SCAN. Beside an H, those must also match the metals that hold the electrons in our DFT code. If that leaves no O or no metal, the most changed one is added, which is that within 4 Å whose 1s level the defect moves most, up or down. In, Ga and Zn count as bonded to O within 2.65, 2.35 and 2.5 Å, and to H within 2.45, 2.2 and 2.25, and H to O within 1.3.", "film's_making": "The film is modelled by 8 cubic, periodic and stoichiometric cells of 174 atoms, with no surface and no hydrogen of their own. A learned potential cooled each from a melt, at 10 K/ps from 1,900 to 700 K, at no pressure. r²SCAN relaxed the cells to zero pressure, though a cube keeps a shear stress of about 1 GPa, and aged them: it put a vacancy (neutral, and +2) or a proton at each O, or a hydride beside each metal atom, relaxed, undid that and relaxed again, and kept any form that was over 0.04 eV lower with no O–O or metal–metal bond. A wider search can still find lower ones. A sputtered or ALD film isn't made so, and its structure may differ.", "known_errors": "Against PySCF's r²SCAN with all electrons in 11 small molecules, the gradients at In, Ga and Zn were on average 10 to 12% too small with the usual potentials, and 2 to 4% with semicore ones, which free the next s and p shells. With either they were about 4% too small at O, and 3% too large at H. In four cells of amorphous InGaZnO₄, semicore potentials raised In's by 10%, Ga's by 9% and Zn's by 4%. No value here is corrected for that. In five defects' cells with the usual potentials, a cutoff of 600 eV or four k-points moved an element's in r²SCAN by under 1% on average. No larger cell was tried, and no second code has repeated a film.", "lab_check": "Against seven measured couplings of Zn, Ga and O in crystalline oxides and hydroxides, r²SCAN's median miss was 20%, which misses our bar of 15%, LAK's 20% and HSE06's 18%. r²SCAN's were 20 to 26% too small at three Ga, 43% at the one Zn, and up to 17% too large at three O. With semicore potentials, which we tried afterwards, its median miss was 18%. We found none at In or H, or in a film.", "series": "Quadrupole couplings: added H atoms in amorphous In–Ga–Zn oxide (In:Ga:Zn = 1:4:1)", "cell": {"name": "cell 7, site 128", "atoms_with_no_defect": "In12 Ga48 Zn12 O102", "side_Å": 12.89, "film's_density_g/cm³": 5.53}, "charge": "−1", "hydrogen_is": "H on metal", "atoms_within_4_Å_of_the_defect_or_described_below,_by_their_numbers_in_this_cell,_xyz_in_Å": "H 174: 0.00 0.00 0.00; Zn 64: 1.22 0.37 -1.02; Ga 36: 0.67 -0.78 1.52; Ga 43: -1.21 1.64 1.26; O 129: 2.40 -0.05 0.62; O 82: -1.06 -1.70 1.49; O 159: -0.04 0.77 2.41; O 128: -1.50 -1.04 -1.79; O 164: -2.51 0.73 0.27; O 99: 1.22 -2.41 0.32; Ga 24: -1.82 -2.05 -0.26; O 163: -0.23 2.74 0.20; Ga 40: -2.33 0.61 -1.63; O 140: -0.99 1.62 -2.42; O 121: 1.11 -0.13 -2.95; O 96: 1.75 2.17 -1.75; Ga 42: 0.06 3.01 -1.61; Ga 48: 2.91 -1.81 0.07; Ga 34: -0.40 -1.49 -3.34; O 151: 1.65 -1.55 2.91; Ga 47: -3.52 -0.42 1.52; O 120: -1.11 -3.67 -0.72; O 73: 3.27 -1.47 -1.70; Ga 53: 0.25 -3.94 0.50", "about_this_form": ["This form came from a search for H on metal, which usually isn't the lowest at this charge: in r²SCAN a hydroxyl beside a metal–metal bond is often lower.", "The film doesn't go back once this defect is undone, so its changes include a lasting rearrangement."], "nuclei": [{"nucleus": "²H of atom 174", "is": "an H on metal", "neighbours_(and_how_many_O_each_metal_has)": "Zn at 1.64 Å (3 O), Ga at 1.83 Å (5 O); nearest O at 2.48 and 2.50 Å", "C_Q_MHz": {"r²SCAN": 0.047, "LAK": 0.048, "HSE06": 0.049}, "η": {"r²SCAN": 0.68, "LAK": 0.69, "HSE06": 0.68}}, {"nucleus": "¹⁷O of atom 129", "is": "the most changed O within 4 Å", "neighbours_(and_how_many_O_each_metal_has)": "Ga at 1.91 Å (4 O), Zn at 2.06 Å (3 O), Ga at 2.08 Å (5 O), In at 2.16 Å (5 O)", "from_the_defect_Å": 2.48, "in_the_perfect_film": "Ga at 1.95 Å (4 O), Ga at 2.03 Å (5 O), Zn at 2.03 Å (4 O), In at 2.33 Å (5 O)", "moved_from_there_Å": 0.28, "in_the_perfect_film_in_r²SCAN": {"C_Q_MHz": 1.49, "η": 0.72}, "C_Q_MHz": {"r²SCAN": -1.78, "LAK": -1.67, "HSE06": -1.94}, "η": {"r²SCAN": 0.24, "LAK": 0.2, "HSE06": 0.29}}, {"nucleus": "⁶⁷Zn of atom 64", "is": "the nearest metal to an H on metal", "neighbours": "O at 2.00, 2.01 and 2.06 Å; H at 1.64 Å; nearest metal Ga at 2.74 Å", "from_the_defect_Å": 1.64, "in_the_perfect_film": "O at 1.90, 1.96, 2.03 and 2.19 Å; nearest metal Ga at 2.85 Å", "moved_from_there_Å": 0.71, "in_the_perfect_film_in_r²SCAN": {"C_Q_MHz": 37.4, "η": 0.41}, "C_Q_MHz": {"r²SCAN": 23.5, "LAK": 24.0, "HSE06": -24.3}, "η": {"r²SCAN": 1.0, "LAK": 1.0, "HSE06": 0.96}}], "other_atoms_within_4_Å": {"columns": "the atom (and its neighbours), its distance from the defect in Å, C_Q in MHz in the perfect film in r²SCAN, the same here in r²SCAN, LAK and HSE06, and η here in r²SCAN", "rows": ["Ga 36 (5 O and 1 H, was 5 O) 1.83 10.4 -11.0 -11.2 -11.4 0.52", "Ga 43 (4 O) 2.39 4.5 -6.6 -6.6 -6.9 0.74", "O 82 (Ga3) 2.50 5.56 4.94 4.72 5.03 0.54", "O 159 (Ga3) 2.53 6.66 6.29 5.89 6.52 0.22", "O 128 (Ga3) 2.55 5.52 6.43 6.11 6.59 0.30", "O 164 (Ga3) 2.63 6.58 6.42 6.10 6.55 0.43", "O 99 (Ga3) 2.72 5.09 5.01 4.68 5.19 0.81", "Ga 24 (4 O) 2.75 22.5 22.9 22.9 23.4 0.68", "O 163 (InGa2) 2.76 4.95 5.33 4.94 5.56 0.29", "Ga 40 (4 O) 2.91 16.2 -13.3 -13.3 -13.8 0.76", "O 140 (Ga3) 3.08 6.26 6.41 6.16 6.49 0.15", "O 121 (Ga2Zn) 3.16 3.88 4.68 4.56 4.72 0.86", "O 96 (Ga2Zn) 3.29 2.78 2.07 1.98 2.13 0.85", "Ga 42 (5 O) 3.41 11.1 10.2 10.3 10.4 0.91", "Ga 48 (4 O) 3.43 25.2 19.4 19.5 20.2 0.71", "Ga 34 (5 O) 3.68 -20.5 10.5 10.5 10.9 0.67", "O 151 (Ga2Zn) 3.69 5.01 4.97 4.61 5.18 0.37", "Ga 47 (4 O) 3.86 -25.7 -30.5 -30.6 -31.9 0.62", "O 120 (InGa2) 3.90 4.73 4.55 4.25 4.74 0.23", "O 73 (InGa2, was InGa2Zn) 3.97 -2.98 4.95 4.63 5.12 0.62", "Ga 53 (4 O) 3.98 -4.3 -6.8 -6.9 -7.1 0.47"]}, "run_times": ["r²SCAN ground state, with core levels and field gradients, in VASP, 2 runs (174 to 175 atoms): 881 to 968 s each on 16 vCPUs (AMD EPYC).", "LAK ground state, with core levels and field gradients, in VASP (175 atoms): 981 s on 16 vCPUs (Intel Xeon).", "HSE06 ground state, with core levels and field gradients, in VASP (175 atoms): 3,366 s on 16 vCPUs (AMD EPYC)."]}